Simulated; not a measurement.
{"formula": "Hf2N2Se", "space_group": "P-3m1", "property": "lattice thermal conductivity", "of": {"temperature_K": 300}, "method": {"name": "the phonons' Boltzmann equation with three-phonon, four-phonon and isotope scattering, and wave-like tunnelling between branches, on forces from r²SCAN", "program": "The DFT code, phono3py 4.13 and FourPhonon 1.3, with our own scripts for the force constants", "known_error": "In our test of r²SCAN near 300 K on 44 crystals that are bonded in three dimensions, it lay typically 13% above single crystals' measured values and 50% above polycrystals', and one in ten was off by a factor of 2."}, "notes": ["The conductivity is a mean over directions, for the perfect lattice as it is at 0 K, whether or not that survives to this temperature.", "The force constants were fitted to the forces in 114 randomly displaced supercells, with Born charges found by perturbation theory with r²SCAN.", "The strongest bonds set the cubic forces' share, which says little of a loosely held atom.", "The carriers' medians are weighted by the heat that each mode carries, and that of the free path needn't be the product of the other two. These medians follow whichever modes still carry the heat, so more scattering can raise them.", "The carriers' speed along a direction is only its part that way, and the figures that name no direction are of the mean.", "Branches are counted from the lowest at each wavevector.", "The phonons' mesh has 2,601 wavevectors, and a listed mode's share of the heat is that of all its equivalent wavevectors together. The modes nearest Γ also stand for the longer waves that the mesh misses, so their shares, and those of the lowest frequencies, depend on the mesh.", "The grains' walls are taken to scatter every phonon. The values by axis within one grain include tunnelling.", "The crystal is taken as perfectly ordered, and any mixing of its elements on one kind of site, as in a solid solution, would usually lower the conductivity, and greatly if their masses differ widely.", "Wavevectors q are in the reciprocal axes of the conventional cell.", "The values leave out spin–orbit coupling."], "caution": "The crystal's structure or ground state is in some doubt; see the notes after the results.", "values": {"conductivity_W_per_m_K": 15, "conductivity_by_axis_W_per_m_K": {"a": 19, "b": 19, "c": 7.8}, "isotopically_pure_conductivity_W_per_m_K": 17, "conductivity_in_100_nm_grains_W_per_m_K": 11, "conductivity_by_axis_within_one_100_nm_grain_W_per_m_K": {"a": 13, "b": 13, "c": 5.2}, "frequency_below_which_heat_is_carried_in_100_nm_grains_cm-1": {"50%": 109, "90%": 196}, "percent_of_heat_by_the_lowest_three_branches_in_100_nm_grains": 63, "lattice_thermal_diffusivity_mm2_per_s": 6.9, "isochoric_heat_capacity_MJ_per_m3_K": 2.22, "heat_carriers": {"median_free_path_nm": 35, "median_speed_km_per_s": 2.2, "median_lifetime_ps": 16, "percent_of_heat_capacity_that_carries_half_the_heat": 5.5}, "heat_carriers_along_the_best_direction": {"median_speed_km_per_s": 1.7, "median_lifetime_ps": 16, "percent_of_heat_capacity_that_carries_half_the_heat": 3.6}, "heat_carriers_along_the_worst_direction": {"median_speed_km_per_s": 1.5, "median_lifetime_ps": 16, "percent_of_heat_capacity_that_carries_half_the_heat": 1.6}, "frequency_below_which_heat_is_carried_cm-1": {"50%": 99, "90%": 175}, "percent_of_heat_by_frequency_cm-1": {"0 to 25": 3, "25 to 50": 15, "50 to 75": 14, "75 to 100": 19, "100 to 125": 21, "125 to 150": 13, "150 to 175": 6, "175 to 200": 4, "200 to 225": 2, "over 225": 4}, "percent_of_heat_by_branch": {"1": 20, "2": 25, "3": 26, "4": 5, "5": 5, "6": 4, "7 to 15": 15}, "modes_that_carry_the_most_heat": [{"branch": 3, "at": "q = (1/17, 0, 0)", "equivalent_wavevectors": 6, "frequency_cm-1": 34, "speed_km_per_s": 5.3, "lifetime_ps": 67, "percent_of_heat": 3.2}, {"branch": 1, "at": "q = (1/17, 0, 0)", "equivalent_wavevectors": 6, "frequency_cm-1": 17, "speed_km_per_s": 2.8, "lifetime_ps": 190, "percent_of_heat": 2.5}, {"branch": 1, "at": "q = (0, 1/17, 1/9)", "equivalent_wavevectors": 6, "frequency_cm-1": 26, "speed_km_per_s": 3.1, "lifetime_ps": 150, "percent_of_heat": 2.0}, {"branch": 2, "at": "q = (1/17, 0, 1/9)", "equivalent_wavevectors": 6, "frequency_cm-1": 26, "speed_km_per_s": 3.1, "lifetime_ps": 86, "percent_of_heat": 1.2}, {"branch": 3, "at": "q = (1/17, 1/17, 0)", "equivalent_wavevectors": 6, "frequency_cm-1": 57, "speed_km_per_s": 5.0, "lifetime_ps": 29, "percent_of_heat": 0.9}, {"branch": 3, "at": "q = (1/17, 0, 1/9)", "equivalent_wavevectors": 6, "frequency_cm-1": 45, "speed_km_per_s": 5.1, "lifetime_ps": 24, "percent_of_heat": 0.9}, {"branch": 3, "at": "q = (2/17, 1/17, 0)", "equivalent_wavevectors": 12, "frequency_cm-1": 85, "speed_km_per_s": 4.6, "lifetime_ps": 20, "percent_of_heat": 0.9}, {"branch": 3, "at": "q = (2/17, 1/17, 1/9)", "equivalent_wavevectors": 12, "frequency_cm-1": 89, "speed_km_per_s": 4.4, "lifetime_ps": 22, "percent_of_heat": 0.9}], "heat_capacity_weighted_anharmonic_linewidth_percent_of_frequency": 0.66, "cubic_forces_at_classical_thermal_displacements_percent_of_harmonic": 13, "four_phonon_percent_of_heat_carrying_phonons_scattering": 11, "tunnelling_percent_of_conductivity": 0}, "structure": {"cell": {"a": 3.611, "c": 6.631}, "sites": [["Hf", "2d", "1/3", "2/3", 0.3049], ["N", "2d", "1/3", "2/3", 0.6308], ["Se", "1a", 0, 0, 0]], "relaxed_in": "r²SCAN", "starting_structure": "a calculated one from the Materials Project"}, "ground_state": {"method": "r²SCAN", "program": "dft", "energy_above_hull_meV_per_atom": 14, "magnetic_order": "none"}, "notes_on_the_results": {"notes": ["The conductivity would be 17% higher without four-phonon scattering, and 8% lower in the relaxation-time approximation.", "Our own correction for the longest sound waves, which phono3py's mesh samples poorly, gives 5% of the conductivity.", "By the fitted force constants, the lowest optical mode at Γ is 114 cm⁻¹, moving the atoms mostly perpendicular to c, with 83% of its kinetic energy on Se and 17% on Hf; and the lowest mode of the waves that double the cell, at A, is 57 cm⁻¹, moving the atoms mostly perpendicular to c, with 94% of its kinetic energy on Hf. A mode can be low because its atoms are heavy, so these shares needn't show which atom is held most loosely.", "A separate calculation of its harmonic spectrum, by frozen waves, found no imaginary mode at its own wavevectors.", "The remaining notes are on the crystal's structure and ground state.", "The crystal lies 14 meV per atom above another structure of this formula, one built by analogy with a form of Zr₂N₂Se, in space group P6_3/mmc.", "At its size, the gap in r²SCAN is typically 20 to 40% too narrow, by our tests, and can be under half the real one."]}, "run_times": {"this_property": ["Drawing of randomly displaced supercells: 1 s on 4 vCPUs (AMD EPYC).", "r²SCAN single point, 114 runs: from 23 s (20 atoms, 20 k-points) to 2.5 min (30 atoms, 18 k-points) on 4 vCPUs (Intel Xeon), summing to 96 min.", "r²SCAN single point, 4 runs (30 atoms, 36 k-points): 29 to 44 s each on 16 vCPUs (Intel Xeon), summing to 2.2 min.", "r²SCAN DFPT permittivity and Born charges with their ground state (5 atoms, 243 k-points, further k-points of its own for the field's response): 59 s on 4 vCPUs (Intel Xeon).", "phono3py and FourPhonon, phonon Boltzmann transport with three-phonon scattering and randomly sampled four-phonon processes, after a fit of force constants to given forces (5 atoms, 2,601 three-phonon q-points): 2.7 min on 16 vCPUs (AMD EPYC).", "Together these used 7.8 vCPU-hours."]}}